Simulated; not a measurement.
{"formula": "Sm3AuO6", "space_group": "P-1", "property": "band gap", "method": {"name": "HSE06, without phonons or spin–orbit coupling, but for the values that name the coupling", "program": "our DFT code", "known_error": "In our one test on a compound with trivalent Cu, Ag or Au, the mixed-valent AgO, HSE06's gap was a few tenths of an eV narrower than the measured one, though it often overstates other metals' gaps between d levels."}, "notes": ["If this gap lies between the filled and the empty d levels of Au, excitations within that shell can absorb light far below it.", "Real 4f levels can lie within the gap, and absorb light below it.", "Coordinates of k are in the reciprocal axes of the conventional cell.", "The remaining notes are on the crystal's structure and ground state.", "Sm is calculated as trivalent, with its 4f electrons held in the core, so their moment and levels are left out. Its PAW file is pslibrary's, regenerated with an added f projector that was set by agreement with VASP.", "Sm's empty 4f level may really lie below the conduction band, and narrow the gap.", "The ground state's values with spin–orbit coupling are our DFT code's without it, plus the changes that VASP finds in r²SCAN, since our DFT code can't add it with our PAW files that hold 4f electrons in the core."], "values": {"band_gap_eV": 3.49, "gap_type": "direct", "valence_top_at": "zone-boundary point k = (0, 0.5, −0.5)", "conduction_bottom_at": "zone-boundary point k = (0, 0.5, −0.5)", "least_direct_gap_eV": 3.49, "band_gap_with_spin_orbit_eV": 3.45, "least_direct_gap_with_spin_orbit_eV": 3.49}, "structure": {"cell": {"a": 3.727, "b": 5.629, "c": 7.073, "alpha": 90.74, "beta": 103.02, "gamma": 91.11}, "sites": [["Sm", "1a", 0, 0, 0], ["Sm", "2i", 0.3896, 0.471, 0.7335], ["Au", "1b", 0, 0, 0.5], ["O", "2i", 0.1293, 0.7923, 0.2954], ["O", "2i", 0.1555, 0.3003, 0.3835], ["O", "2i", 0.4834, 0.7443, 0.9792]], "relaxed_in": "r²SCAN", "starting_structure": "a measured one from the Crystallography Open Database"}, "ground_state": {"method": "r²SCAN", "program": "our DFT code", "energy_above_hull_meV_per_atom": 0, "band_gap_eV": 2.25, "band_gap_with_spin_orbit_eV": 2.21, "magnetic_order_without_4f_moments": "none"}, "notes_on_the_results": {"notes": ["The gap with spin–orbit coupling is HSE06's, less the 0.04 eV that the coupling takes from the gap in VASP's r²SCAN on this structure. That is only an estimate. The least direct gap with it is estimated in the same way. The coupling can't be added in our DFT code, since our PAW files with 4f electrons in the core are only scalar-relativistic.", "In hindsight, the test on AgO probably shows no error of HSE06's."]}, "run_times": {"this_property": ["Our DFT code, HSE06 single point with band energies (10 atoms, 72 k-points, bands at 5 k-points): 98 s on 16 vCPUs (AMD EPYC)."]}}